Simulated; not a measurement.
{"formula": "Ag2ZnSiSe4", "space_group": "I-4", "property": "refractive index and optical absorption", "method": {"name": "r²SCAN by independent particles, moved to HSE06's gap, without excitons, local fields, phonons or spin–orbit coupling", "program": "dft", "known_error": "In our tests on 54 crystals with direct gaps over 1.2 eV, it missed the refractive index measured below the gap by 3% on average, while Abbe numbers were about a quarter too high, and absorption near the edge was often only half the measured."}, "notes": ["The onsets share the error of HSE06's gap. In our tests on 80 compounds of Cu or Ag, HSE06 missed the measured gap by 0.35 eV on average, and was usually too narrow.", "The remaining notes are on the crystal's structure and ground state.", "r²SCAN puts Cu's and Ag's filled d levels too high, so such a compound's gap is typically 0.6 to 1.1 eV too narrow, and can close."], "caution": "Some of these results are doubtful; see the notes after them.", "structure": {"cell": {"a": 5.981, "c": 10.79}, "sites": [["Ag", "2a", 0, 0, 0], ["Ag", "2c", 0, 0.5, 0.25], ["Zn", "2b", 0, 0, 0.5], ["Si", "2d", 0, 0.5, 0.75], ["Se", "8g", 0.2096, 0.2645, 0.6295]], "relaxed_in": "r²SCAN", "starting_structure": "a calculated one, made by putting other elements into a structure from the Materials Project or the Crystallography Open Database and relaxing it with the learned potential PET-OMat"}, "values": {"refractive_index_at_long_wavelengths": 2.58, "electronic_permittivity": 6.66, "refractive_index_at_589_nm": 2.88, "refractive_index_at_589_nm_by_polarisation": {"across c": 2.89, "along c": 2.85}, "birefringence_at_long_wavelengths": 0.056, "birefringence_at_589_nm": 0.035, "abbe_number": null, "onset_of_direct_absorption_at_1_per_μm_eV": 2.12, "onset_above_band_gap_eV": 0.14, "onset_of_direct_absorption_at_10_per_μm_eV": 3.16, "direct_absorption_at_589_nm_per_μm": 0.93, "efficiency_of_an_ideal_solar_cell_0.5_μm_thick_by_direct_absorption_percent": 19.7}, "ground_state": {"method": "r²SCAN", "program": "dft", "energy_above_hull_meV_per_atom": 6, "magnetic_order": "none"}, "notes_on_the_results": {"notes": ["Every transition is moved up by 0.57 eV, which makes the least direct gap 1.98 eV, as in HSE06. That is also its band gap.", "The transition across r²SCAN's least direct gap, at Γ, is allowed: its Kane energy 2|p|²/m is 2.6 eV, as a mean over polarisations (0.00 across c and 7.9 along c).", "Some polarisation reaches 1 per μm at 2.00 eV, and at 2.18 eV all of them do, a spread of 0.19 eV. By axis, it is first reached at 2.18 eV across c and 2.00 eV along c.", "Up to 9 eV, the mean ε₂, smoothed, has peaks of 5.1 at 3.6 eV, 7.5 at 4.4 eV, 8.6 at 5.1 eV and 7.9 at 6.7 eV.", "Light of 589 nm lies above the direct gap, so the index there is the real part of a complex one, which we haven't tested and which can change fast with the wavelength. The mean index rises by 0.1611 from 656 to 486 nm, for an Abbe number of 11.7, which doesn't count, since the crystal absorbs at or near those wavelengths.", "Sunlight (AM1.5G) offers 15.1 mA/cm² above the band gap of 1.98 eV, of which a film 500 nm thick on a mirror, with no reflection at its front, absorbs 12.8. With only the radiative loss of a perfect absorber with that gap, a film's efficiency would be 19.7%.", "Spin–orbit coupling, which is left out, narrows the band gap by 0.05 eV, and may move the onsets by as much."]}, "run_times": {"this_property": ["HSE06 single point with band energies (8 atoms, 75 k-points, bands at 2 k-points): 66 s on 16 vCPUs (AMD EPYC).", "r²SCAN single point with independent-particle optics, 2 runs (8 atoms, 5×5×5 k-mesh): 17 s (1 k-point for the optics, 13 empty bands) and 2.4 min (36 empty bands) on 4 vCPUs (AMD EPYC).", "Together these used 28 vCPU-minutes."]}}